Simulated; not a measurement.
{"what": "Modifying a surface, as before an etch: added F, on bare Au(100)", "coverage": "32 F atoms in the cell, which is 23.8 per nm², or 2 for each (1×1) cell of the unreconstructed face", "series": "The coverage changes, through 1, 4, 8, 12, 16, 24 and 32 in the cell.", "method": "Plane-wave PAW DFT in our DFT code, with a smooth cutoff centred on 570 eV, a Γ-centred 3×3 mesh, a dipole correction, and Gaussian smearing of 0.2 eV, extrapolated to zero. Slabs and gases were relaxed in r²SCAN+rVV10. RPBE and rev-vdW-DF2 are single points on the r²SCAN+rVV10 structures and lattice, and of those only rev-vdW-DF2 has dispersion. The cell keeps the untreated lattice, so a modified layer can be strained. Energies have no zero-point, thermal or spin–orbit terms, and none is a barrier. Each slab's energy had a search for lower electronic states, spin-polarised ones included. Each gas is the lowest of a few shapes, in each functional's own lowest spin, which needn't be the measured ground state.", "starting_surface": "Au₈₀, over 134.5 Å². The slab was cut from the bulk crystal, with 5 atomic layers. The lowest 2 are held at the bulk's places. It lacks any reconstruction that needs a larger cell or another number of atoms, which the real clean face can have.", "search": "Basin hopping with short anneals, on the learned potentials PET-MAD-XS and PET-MAD-S (1.6), which have no spin, tried 25,397 structures, with the added atoms on the surface, in its bonds and beneath it. From the lowest, 400 more were tried on another learned potential. The lowest structures on like materials, at a lower coverage (repeated at other sites) and with other added elements were also tried here, first on a learned potential. The surface's own atoms could move, but none was added or lost. A structure didn't count if a molecule had come off, if two like added atoms had bonded, if one lay among the held atoms, or if it stood over 6 Å above the starting top. DFT calculated 20 of them and relaxed 16, with PET-MAD-S choosing the optimiser's steps. DFT ranked them without spin, apart from the few that had a search for lower states. The lowest in this cell needn't be the real surface's form, nor one that it can reach.", "known_errors": "This kind's check against measurements passed for structures, and missed for energies and levels. In r²SCAN+rVV10, 25 bond lengths of adatoms on metals, Si and Ge were off by a mean 1.3% (0.03 Å), and the commonest site was right in all 30 layers, though for I on Ni(100) the lowest structure was a rebuilt one, and not the measured overlayer. It overbound H, O, Cl and I on metals by a mean 12% of the bond to the free atom (0.41 eV in 14 cases, against a mark of 8%), and by 28% in the four with a halogen. On those 14, rev-vdW-DF2 erred by 12% and RPBE by 5%. They take the lowest calculated coverage, which can be below the measured one. In r²SCAN+rVV10, eight changes of a work function, ionisation energy or electron affinity were off by a mean 38% (0.51 eV, against a mark of 25%), and 11 of 12 measured signs were right. The largest error was 87% (2.6 eV), for O on diamond, where the search found a rebuilt layer that the real surface needn't have. Against nine measured enthalpies of reactions among main-group gases, the bare electronic energies were off by a mean 2% (0.16 eV) in r²SCAN+rVV10, 8% in RPBE, 5% in rev-vdW-DF2 and 2% in HSE06. Against four of tungsten's fluorides, which also lack spin–orbit coupling, r²SCAN+rVV10 overbound by a mean 7% (0.9 eV). Removal energies haven't been checked against measurements, and aren't etch rates. They can jump by several eV between coverages, with how well the hole heals. Of about 1,600 whose remaining atoms another calculation also reached, a fifth were over 10% lower with the rest in its lowest known form. RPBE's removal energies can be far below the others'. In one test each on Si, TiN and HfO₂, relaxing the slabs in RPBE at its own volume raised them by 1, 5 and 19% (up to 0.65 eV), which closed under a fifth of that difference. A second search, twice as hard and from another seed, ended over 0.05 eV a cell above or below the first in 3 of 78 plain overlayers, and in 33 of 76 rebuilt layers. Those 33 differed by a median 3% of the mean reaction energy (0.04 eV), and four by over 10%. On the same structures and one k-point, VASP differed from our DFT code by a mean 0.7% in both 173 reaction energies (0.01 eV) and 100 removal energies (0.03 eV). Lower structures can still have been missed. A rebuilt layer's shift of levels depends on the structure that its search ended in, which all the methods share. In 76 such layers a second search moved it by a mean 22% (0.24 eV) in r²SCAN+rVV10, and by up to 2 eV, with a change of sign. It moved 78 plain overlayers' shifts by a mean 4%, and seven of those by 0.05 to 0.5 eV.", "lowest_structure_in_r²SCAN+rVV10": "Back bonds broken in the cell: 50. Added atoms that lie beneath a neighbour: 16. Atoms other than H, N, O, S and halogens that lie over 1.2 Å from the starting places that they best match: 8 Au (up to 2.9 Å; 8 lifted by over 1.5 Å, and at most 2.7). With so many moved, another matching of the atoms could give far fewer broken and new bonds.", "reaction_energies_eV (negative is downhill)": [{"reaction": "1/2 F₂(g) → F(surface)", "mean_from_the_starting_surface": {"r²SCAN+rVV10": -1.77, "RPBE": -1.35, "rev-vdW-DF2": -1.57}, "methods_on_its_sign": "they agree", "mean_from_24_to_32_in_the_cell": {"r²SCAN+rVV10": -1.53, "RPBE": -1.34, "rev-vdW-DF2": -1.4}}, {"reaction": "F(g) → F(surface)", "mean_from_the_starting_surface": {"r²SCAN+rVV10": -2.63, "RPBE": -2.33, "rev-vdW-DF2": -2.75}, "methods_on_its_sign": "they agree"}, {"reaction": "HF(g) → F(surface) + 1/2 H₂(g)", "mean_from_the_starting_surface": {"r²SCAN+rVV10": 1.04, "RPBE": 1.35, "rev-vdW-DF2": 1.14}, "methods_on_its_sign": "they agree"}], "taking_off_an_atom": {"about": "The energy to take one atom of the surface into the gas, alone or with ligands from within 5 Å. PET-MAD-S ranked up to 12 unlike atoms that have enough within that reach, mostly with only their own and the nearest others, and DFT relaxed what the easiest of those left behind. That had no further search, so each value is an upper bound on its reaction's energy in this cell. A lone atom was taken from a modified site. Bonds and moves are net changes, since a like atom can drop into the hole. Only these products were tried.", "from_this_surface": [{"leaves_as": "AuF₂(g)", "its_unpaired_electrons_in_r²SCAN+rVV10": 1, "energy_eV": {"r²SCAN+rVV10": 2.54, "RPBE": 1.34, "rev-vdW-DF2": 2.06}, "methods_on_the_sign": "they agree", "bonds_cut": {"Au–F": 2}, "net_bonds_gained_by_the_rest": {"Au–F": 1}, "its_ligands": "It had 2 of its 2 ligands already.", "atoms_tried": 12, "largest_move_of_the_rest_Å": 4.32}, {"leaves_as": "AuF(g)", "its_unpaired_electrons_in_r²SCAN+rVV10": 0, "energy_eV": {"r²SCAN+rVV10": 3.36, "RPBE": 2.32, "rev-vdW-DF2": 2.95}, "methods_on_the_sign": "they agree", "bonds_cut": {"Au–F": 3}, "net_bonds_gained_by_the_rest": {"Au–F": 1, "Au–Au": -4}, "its_ligands": "It had 1 of its 1 ligand already.", "atoms_tried": 7, "largest_move_of_the_rest_Å": 2.57}, {"leaves_as": "AuF₃(g)", "its_unpaired_electrons_in_r²SCAN+rVV10": 0, "energy_eV": {"r²SCAN+rVV10": 2.84, "RPBE": 1.09, "rev-vdW-DF2": 2.25}, "methods_on_the_sign": "they agree", "bonds_cut": {"Au–F": 3}, "net_bonds_gained_by_the_rest": {"Au–F": 1}, "its_ligands": "It had 3 of its 3 ligands, but by the net change it left 1 of those behind, and took 1 from other atoms.", "atoms_tried": 10, "largest_move_of_the_rest_Å": 3.82}], "from_the_starting_surface": [{"leaves_as": "Au(g)", "its_unpaired_electrons_in_r²SCAN+rVV10": 1, "energy_eV": {"r²SCAN+rVV10": 4.23, "RPBE": 2.85, "rev-vdW-DF2": 3.81}, "methods_on_the_sign": "they agree", "bonds_cut": {"Au–Au": 8}, "atoms_tried": 1, "largest_move_of_the_rest_Å": 0.12}]}, "the_modified_layer": {"about": "All in r²SCAN+rVV10, as means over each group. For the surface's own atoms, two numbers are the values before and after the modification. Bonds are judged by distance. A back bond joins two of the starting surface's atoms, other than H and terminal groups, and counts as broken once it's 25% longer or another atom has gone into it. ICOHP (more negative for a stronger covalent bond, and not a bond energy) and the bond order ICOBI come from our DFT code's own, still provisional projection, and compare only between bonds of the same elements. Bader's charges are left out where their basins are in doubt. Löwdin's depend on the projection, and show only trends.", "added_atoms": [{"atoms": "8 F, bonded to 2 Au, with at least one of those over 0.6 Å above it", "height_over_those_Å": 0.1, "Bader_charge_e": -0.59, "Löwdin_charge_e": -0.55, "F–Au": {"length_Å": 2.148, "range_Å": [1.95, 2.37], "ICOHP_eV": -1.92, "ICOBI": 0.24}}, {"atoms": "8 F, bonded to 1 Au", "height_over_those_Å": 1.23, "Bader_charge_e": -0.53, "Löwdin_charge_e": -0.5, "F–Au": {"length_Å": 1.899, "ICOHP_eV": -3.72, "ICOBI": 0.53}}, {"atoms": "8 F, bonded to 2 Au", "height_over_those_Å": 1.28, "Bader_charge_e": -0.56, "Löwdin_charge_e": -0.53, "F–Au": {"length_Å": 2.1, "range_Å": [1.99, 2.22], "ICOHP_eV": -1.95, "ICOBI": 0.25}}, {"atoms": "8 F, bonded to 1 Au, with at least one of those over 0.6 Å above it", "height_over_those_Å": -1.03, "Bader_charge_e": -0.57, "Löwdin_charge_e": -0.52, "F–Au": {"length_Å": 1.922, "ICOHP_eV": -3.38, "ICOBI": 0.46}}], "lowest_and_highest_added_atom_over_the_starting_top_Å": [-0.55, 3.98], "mean_distance_to_the_nearest_like_added_atom_Å": {"F": 2.69}, "the_surface's_atoms": [{"atoms": "16 Au, bonded to 1 F of the added atoms", "rise_Å": -0.08, "Bader_charge_e": [0.0, 0.3], "change_of_Löwdin_charge_e": 0.25, "back_bonds_an_atom": {"before": 10.0, "kept": 7.9, "broken": 2.1}, "kept_back_bonds": {"to": "Au", "length_Å": [2.894, 2.897], "ICOHP_eV": [-0.67, -0.7], "ICOBI": [0.1, 0.115]}}, {"atoms": "8 lifted Au, bonded to 4 F of the added atoms", "rise_Å": 2.72, "Bader_charge_e": [-0.05, 1.54], "change_of_Löwdin_charge_e": 1.45, "back_bonds_an_atom": {"before": 8.0, "kept": 0.8, "broken": 7.2}, "kept_back_bonds": {"to": "Au", "length_Å": [2.9, 3.587], "ICOHP_eV": [-0.83, -0.05], "ICOBI": [0.142, 0.015]}}], "broken_back_bonds_in_the_cell": 50}, "levels_eV": {"work_function_before_and_after": {"r²SCAN+rVV10": [5.12, 7.62], "RPBE": [4.85, 7.34], "rev-vdW-DF2": [5.31, 7.72]}, "its_change": {"r²SCAN+rVV10": 2.5, "RPBE": 2.49, "rev-vdW-DF2": 2.41}}, "other_structures": {"others_that_r²SCAN+rVV10_relaxed_to_within_0.01_to_0.2_eV_a_cell": 1}, "structure": {"about": "Relaxed in r²SCAN+rVV10, in Cartesian Å, and without its 48 deepest atoms.", "cell": [[11.597, 0.0, 0.0], [0.0, 11.597, 0.0], [0.0, 0.0, 28.0]], "added": ["F 11.43 4.39 14.16", "F 5.63 10.17 14.16", "F 2.70 1.43 14.15", "F 8.50 7.24 14.15", "F 3.01 7.45 14.11", "F 5.95 4.59 14.10", "F 8.81 1.65 14.10", "F 0.15 10.41 14.09", "F 5.75 7.37 13.95", "F 8.69 4.45 13.95", "F 11.55 1.59 13.95", "F 2.89 10.24 13.95", "F 0.08 5.93 11.91", "F 5.88 0.12 11.90", "F 2.98 2.98 11.90", "F 8.77 8.78 11.89", "F 2.78 5.94 11.84", "F 5.69 3.08 11.83", "F 11.48 8.90 11.82", "F 8.59 0.15 11.82", "F 0.34 3.12 11.61", "F 6.13 8.90 11.60", "F 9.04 5.98 11.60", "F 3.24 0.18 11.60", "F 5.43 5.88 11.56", "F 2.53 8.75 11.56", "F 8.34 2.96 11.55", "F 11.24 0.10 11.55", "F 7.25 5.57 9.63", "F 10.16 2.63 9.63", "F 4.35 8.44 9.63", "F 1.46 11.29 9.63"], "others": ["Au 10.23 5.18 12.93", "Au 4.43 10.97 12.92", "Au 1.52 2.28 12.92", "Au 7.31 8.07 12.92", "Au 4.23 6.67 12.88", "Au 7.15 3.78 12.87", "Au 10.03 0.88 12.87", "Au 1.34 9.58 12.87", "Au 4.37 1.53 10.07", "Au 10.16 7.33 10.07", "Au 1.47 4.44 10.07", "Au 7.27 10.23 10.07", "Au 4.35 4.41 10.06", "Au 7.25 1.51 10.06", "Au 10.15 10.22 10.06", "Au 1.45 7.31 10.06", "Au 2.91 2.91 8.17", "Au 5.81 0.01 8.17", "Au 0.01 5.82 8.16", "Au 8.71 8.71 8.16", "Au 5.78 2.96 8.15", "Au 2.88 5.86 8.14", "Au 8.68 0.06 8.14", "Au 11.58 8.76 8.14", "Au 0.13 2.92 8.13", "Au 8.83 5.81 8.13", "Au 3.03 0.02 8.13", "Au 5.93 8.71 8.13", "Au 8.59 2.99 8.11", "Au 11.49 0.09 8.10", "Au 5.68 5.88 8.10", "Au 2.79 8.78 8.10"]}, "run_times": ["r²SCAN+rVV10 relaxation of the starting surface in our DFT code, with other functionals' single points (80 atoms): 1,830 s on 16 vCPUs (AMD EPYC).", "r²SCAN+rVV10 relaxations of a gas in our DFT code, with other functionals' single points, 8 runs (1 to 4 atoms): 29 to 3,376 s each on 8 vCPUs (AMD EPYC, AMD EPYC 9755).", "relaxations with the treatment undone, on the learned potential PET-MAD-S (1.6): 30 s on 32 vCPUs (AMD EPYC 9755).", "r²SCAN+rVV10 relaxations of the surfaces that products leave behind, in our DFT code, with other functionals' single points, 2 runs (79 to 109 atoms): 999 to 7,790 s each on 32 vCPUs (AMD EPYC, Intel Xeon 6975P-C).", "basin hopping on the learned potentials PET-MAD-XS and PET-MAD-S (1.6), 2 runs (112 atoms): 2,832 to 2,963 s each on 16 vCPUs (AMD EPYC).", "random changes to structures, with no calculation, 2 runs: 6 to 7 s each on 4 vCPUs (AMD EPYC).", "relaxations with a learned potential, and not DFT, 4 runs (112 atoms): 2 to 44 s each on one shared H100.", "r²SCAN+rVV10 relaxations of a coverage's candidates in our DFT code, with other functionals' single points (112 atoms): 7,145 s on 32 vCPUs (AMD EPYC).", "a look for atoms to remove, on the learned potential PET-MAD-S (1.6): 139 s on 32 vCPUs (AMD EPYC 9755)."]}